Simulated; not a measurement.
{"formula": "Y2TaPd9", "space_group": "P4/mmm", "property": "electric field gradients and quadrupole couplings", "method": {"name": "r²SCAN", "program": "our DFT code", "known_error": "In our tests on 74 crystals, 83 quadrupole couplings of various elements lay typically 10% from the measured ones, and within 25% four times in five, though small ones can be far off."}, "notes": ["The gradients are for atoms at rest. Vzz is the tensor's principal value of largest size. A coupling is the size of eQVzz/h, for the isotope's tabulated quadrupole moment Q (Stone, IAEA, INDC(NDS)-0833, 2021). A site's number counts its element's sites in the structure's order.", "Spin–orbit coupling is left out, which can move the gradients at and beside Ta. In our tests it moved some heavy elements' by next to nothing, and Bi's in Bi₂Se₃ by over half."], "caution": "Some of these results are doubtful; see the notes after them.", "structure": {"cell": {"a": 4.032, "c": 12.148}, "sites": [["Y", "2g", 0, 0, 0.3331], ["Ta", "1a", 0, 0, 0], ["Pd", "1c", 0.5, 0.5, 0], ["Pd", "2e", 0, 0.5, 0.5], ["Pd", "2h", 0.5, 0.5, 0.3254], ["Pd", "4i", 0, 0.5, 0.1523]], "relaxed_in": "r²SCAN", "starting_structure": "a calculated one from the Alexandria database"}, "values": {"sites": {"Y": {"Vzz_1e21_V_per_m2": 0.58, "asymmetry": 0.0}, "Ta": {"Vzz_1e21_V_per_m2": -6.4, "asymmetry": 0.0, "isotope": "181Ta", "quadrupole_coupling_size_MHz": 491, "highest_NQR_line_MHz": 105}, "Pd1": {"Vzz_1e21_V_per_m2": -8.96, "asymmetry": 0.0, "Vzz_axis": "along c", "isotope": "105Pd", "quadrupole_coupling_size_MHz": 143, "highest_NQR_line_MHz": 42.9}, "Pd2": {"Vzz_1e21_V_per_m2": -11.4, "asymmetry": 0.13, "Vzz_axis": "at right angles to c", "isotope": "105Pd", "quadrupole_coupling_size_MHz": 183, "highest_NQR_line_MHz": 54.6}, "Pd3": {"Vzz_1e21_V_per_m2": -10.7, "asymmetry": 0.0, "Vzz_axis": "along c", "isotope": "105Pd", "quadrupole_coupling_size_MHz": 171, "highest_NQR_line_MHz": 51.2}, "Pd4": {"Vzz_1e21_V_per_m2": -8.78, "asymmetry": 0.13, "Vzz_axis": "at right angles to c", "isotope": "105Pd", "quadrupole_coupling_size_MHz": 140, "highest_NQR_line_MHz": 41.9}}}, "ground_state": {"method": "r²SCAN", "program": "our DFT code", "energy_above_hull_meV_per_atom": 0, "magnetic_order": "none"}, "notes_on_the_results": {"notes": ["By Löwdin's projections, Pd1's d orbitals hold 9.27 electrons, and dxy + dx²−y² − (dxz + dyz)/2 − dz² is −0.11, with z along the axis of Vzz; Pd2's d orbitals hold 9.37 electrons, and dxy + dx²−y² − (dxz + dyz)/2 − dz² is −0.03, with z along the axis of Vzz; Pd3's d orbitals hold 9.36 electrons, and dxy + dx²−y² − (dxz + dyz)/2 − dz² is −0.02, with z along the axis of Vzz. These counts move charge from anions to cations, so they compare only between sites with like neighbours, and to about 0.03 electron. A positive imbalance makes Vzz more positive, but uneven p orbitals, which aren't counted, often outweigh it.", "The gradient at Pd1, Pd2, Pd3 and Pd4 is what is left of large parts that cancel. In our repeats of gradients over 0.3 × 10²¹ V/m² that passed our other checks, our DFT code's and VASP's sizes differed by over a quarter at 3 of 36 sites of Pd and 12 of 55 of Pt.", "At Y and Ta, a coarser mesh of k-points may change the gradient by up to a quarter, or by 0.04 × 10²¹ V/m² where it is small."]}, "run_times": {"this_property": ["Our DFT code, r²SCAN single point with electric field gradients (12 atoms, 968 k-points): 12 s on 16 vCPUs (AMD EPYC).", "Our DFT code, r²SCAN single point with electric field gradients (12 atoms, 432 k-points): 27 s on 4 vCPUs (AMD EPYC).", "Our DFT code, r²SCAN single point (12 atoms, 432 k-points): 35 s on 4 vCPUs (AMD EPYC).", "Together these used 7.3 vCPU-minutes."]}}